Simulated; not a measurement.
{"formula": "TaPt", "space_group": "P4/mmm", "property": "plasma frequency and Fermi velocity", "method": {"name": "r²SCAN", "program": "The DFT code and BoltzTraP2 26.3.1", "known_error": "In our tests on 28 metals, its plasma frequencies missed the measured ones by 13% in the median and were mostly too high, most of all in the magnets Fe and FeSn, at 1.7 and 2.6 times the measured."}, "notes": ["BoltzTraP2 interpolated the bands from 540 irreducible k-points. The sums over the Fermi surface are at 300 K, without spin–orbit coupling. The plasma frequency is Drude's, unscreened. All electrons are taken to have one mean free path λ, which isn't calculated. Correlations that make electrons heavier are left out."], "caution": "The crystal's structure or ground state is in some doubt; see the notes after the results.", "structure": {"cell": {"a": 2.803, "c": 4.104}, "sites": [["Ta", "1a", 0, 0, 0], ["Pt", "1d", 0.5, 0.5, 0.5]], "relaxed_in": "r²SCAN", "starting_structure": "a calculated one, made by putting other elements into a structure from the Materials Project or the Crystallography Open Database and relaxing it with the learned potential PET-OMat"}, "values": {"plasma_frequency_eV": 6.58, "rms_fermi_velocity_1e5_m_per_s": 7.31, "resistivity_times_mean_free_path_1e-16_ohm_m2": 8.8, "lowest_plasma_frequency_eV": 6.23, "highest_plasma_frequency_eV": 6.74, "resistivity_times_mean_free_path_along_best_axis_1e-16_ohm_m2": 8.37, "resistivity_times_mean_free_path_along_worst_axis_1e-16_ohm_m2": 9.82}, "ground_state": {"method": "r²SCAN", "program": "dft", "energy_above_hull_meV_per_atom": 0, "magnetic_order": "none"}, "notes_on_the_results": {"notes": ["The plasma frequency is 6.74 eV in the ab plane and 6.23 along c, with a root mean square of 6.58. On their own k-mesh, these sums have 0.50 states per eV and atom at the Fermi level.", "The resistivity times λ is 8.37 × 10⁻¹⁶ Ω m² in the ab plane and 9.82 along c, with a harmonic mean of 8.80.", "The remaining notes are on the crystal's structure and ground state.", "Only estimates put some other structures of this formula higher, so one may still be lower. They rest partly on a stored DFT result in the DFT code's r²SCAN+rVV10, shifted by a fit to the scale of the DFT code's r²SCAN, and partly on a structure that a learned potential relaxed, and DFT didn't."]}, "run_times": {"this_property": ["r²SCAN single point with band energies, 3 runs (2 atoms, 1,372 k-points): from 6 s (bands at 220 k-points) to 9 s (bands at 320 k-points) on 4 vCPUs (AMD EPYC), summing to 23 s.", "BoltzTraP2, band interpolation and Boltzmann transport, 2 runs (2 atoms, 5 bands): 11 s (220 irreducible k-points) and 13 s (540 irreducible k-points) on 4 vCPUs (AMD EPYC).", "Together these used 3.1 vCPU-minutes."]}}